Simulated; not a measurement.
{"material": "β-Al₀.₇₅In₀.₅Ga₀.₇₅O₃/β-Al₀.₂₅Ga₁.₇₅O₃ on β-Al₀.₂₅Ga₁.₇₅O₃(001)", "family": "junctions of β-Ga₂O₃'s alloys", "design": {"substrate": "beta-Al0.25Ga1.75O3", "face": "001", "first": "beta-Al0.75In0.5Ga0.75O3", "second": "beta-Al0.25Ga1.75O3"}, "junction": "β-Al₀.₇₅In₀.₅Ga₀.₇₅O₃/β-Al₀.₂₅Ga₁.₇₅O₃ on β-Al₀.₂₅Ga₁.₇₅O₃(001)", "structure": "β-gallia", "substrate": "β-Al₀.₂₅Ga₁.₇₅O₃", "face": "(001)", "method": {"program": "dft", "version": "0.2.0 for most permittivities and relaxations of superlattices", "settings": "PAW at 520 eV. Each layer is relaxed in r²SCAN as a strained bulk crystal. Its band edges are those of a dielectric-dependent hybrid, which is PBE0 with its share of exact exchange set once to the inverse of the layer's electronic permittivity in r²SCAN. r²SCAN adds the shifts from a finer k-mesh and from spin–orbit coupling. The potentials at the atoms of an r²SCAN superlattice line up the two layers, whose middles are held while the interfaces relax, and the barriers are the mean of its two interfaces'."}, "check_against_measurements": {"summary": "The barrier for electrons was compared with 10 measured junctions of β-(Al,Ga)₂O₃ on β-Ga₂O₃ (Bhuiyan et al., 2020, 2021 and 2023; Wakabayashi et al., 2018), each a valence offset from photoemission plus measured gaps, with up to 52% Al, which was rounded to eighths. Its mean error was 0.07 eV in a value and 0.12 eV in a change between two junctions, but nine of the ten come from one laboratory and are uncertain by 0.15 to 0.2 eV, and four are on (100), which isn't offered here since its calculated value depends by up to 0.2 eV on where the alloy's cell is cut. The barrier for holes, on which the type of alignment rests, failed its check, and the face's effect, alloys with In or more Al, other substrates and the gaps are unchecked.", "properties": {"barrier for electrons": {"bar": "met", "least_change_taken_as_resolved": "0.2 eV"}}, "failed": {"barrier for holes": "an error in a change of 0.133 eV, against a bar of 0.06 and 0.125 for predicting no change"}}, "warnings": "An alloy is one small ordered cell, the interfaces are undoped, and the atoms don't vibrate. Whether a layer could be grown, or would relax its strain, separate or take another structure, is untested.", "definitions": "The barrier for electrons is the second layer's conduction edge less the first's, and that for holes is the first's valence edge less the second's. Of the four methods, the last is the result, and the only one that the check against measurements speaks of. The substrate only sets the lattice in the plane. Strain is positive under tension, against a lattice that in an alloy is interpolated linearly between calculated ones.", "barriers_from_the_first_layer_into_the_second_eV": {"r²SCAN": {"electrons": 0.125, "holes": 0.204}, "HSE06": {"electrons": 0.19, "holes": 0.209}, "dielectric-dependent hybrid": {"electrons": 0.163, "holes": 0.142}, "that hybrid with spin–orbit coupling": {"electrons": 0.162, "holes": 0.141}}, "calculated_alignment": "straddling (type I)", "layers": [{"material": "β-Al₀.₇₅In₀.₅Ga₀.₇₅O₃", "is_an_ordered_model_of_an_alloy": true, "strains_along_the_cell_vectors_in_the_plane_percent": [-2.02, -1.98], "principal_strains_in_the_plane_percent": [-2.02, -1.98], "strain_along_the_growth_percent": 1.8, "mean_bonds_A": {"In–O": 2.126, "Al–O": 1.958, "Al–O in tetrahedra": 1.795, "Ga–O in tetrahedra": 1.832}, "electronic_permittivity_r2scan": 3.53, "share_of_exact_exchange": 0.283, "orbitals_of_the_edges_r2scan": {"valence": {"O 2s": 0.005, "O 2p": 0.97, "Al 3p": 0.011}, "conduction": {"O 2s": 0.274, "O 2p": 0.112, "In 5s": 0.237, "In 5p": 0.018, "Al 3s": 0.088, "Ga 4s": 0.259, "Ga 4p": 0.006}}, "gap_eV": {"r²SCAN": 2.87, "HSE06": 3.939, "dielectric-dependent hybrid": 4.992, "that hybrid with spin–orbit coupling": 4.993}, "structure_before_relaxing_A": {"symbols": ["O", "O", "O", "O", "O", "O", "O", "O", "O", "O", "O", "O", "In", "Al", "In", "Al", "Al", "Ga", "Ga", "Ga"], "cell": [[12.198, 0.0, 0.0], [0.0, 3.023, 0.0], [-1.323084, 0.0, 5.764402]], "positions": [[1.867131, 0.0, 0.634084], [7.966131, 1.5115, 0.634084], [5.710176, 0.0, 1.481451], [11.809176, 1.5115, 1.481451], [9.509558, 0.0, 2.519044], [3.410558, 1.5115, 2.519044], [1.365358, 0.0, 3.245358], [7.464358, 1.5115, 3.245358], [5.164741, 0.0, 4.282951], [-0.934259, 1.5115, 4.282951], [9.007786, 0.0, 5.130318], [2.908786, 1.5115, 5.130318], [7.635232, 0.0, 1.810022], [1.536232, 1.5115, 1.810022], [3.239685, 0.0, 3.95438], [9.338685, 1.5115, 3.95438], [10.828948, 0.0, 1.181702], [4.729948, 1.5115, 1.181702], [0.045969, 0.0, 4.5827], [6.144969, 1.5115, 4.5827]]}, "structure_after_relaxing_A": {"symbols": ["O", "O", "O", "O", "O", "O", "O", "O", "O", "O", "O", "O", "In", "Al", "In", "Al", "Al", "Ga", "Ga", "Ga"], "cell": [[12.198, 0.0, 0.0], [0.0, 3.023, 0.0], [-1.30212, 0.0, 5.797513]], "positions": [[1.706059, -0.0, 0.640843], [8.143952, 1.5115, 0.59068], [5.599065, -0.0, 1.448636], [11.747189, 1.5115, 1.431873], [9.722521, 0.0, 2.637258], [3.247476, 1.5115, 2.33218], [1.195867, -0.0, 3.109086], [7.66232, 1.5115, 3.473092], [5.306621, 0.0, 4.32442], [-0.904751, 1.5115, 4.337325], [9.203223, 0.0, 5.223061], [2.731154, 1.5115, 5.197748], [7.681345, 0.0, 1.934842], [1.363545, 1.5115, 1.743726], [3.23418, -0.0, 3.856997], [9.501301, 1.5115, 4.084559], [10.856059, 0.0, 1.19825], [4.611293, 1.5115, 1.104788], [0.06611, 0.0, 4.620021], [6.284276, 1.5115, 4.685749]]}}, {"material": "β-Al₀.₂₅Ga₁.₇₅O₃", "is_an_ordered_model_of_an_alloy": true, "strains_along_the_cell_vectors_in_the_plane_percent": [0.0, 0.0], "principal_strains_in_the_plane_percent": [0.0, 0.0], "strain_along_the_growth_percent": -0.02, "mean_bonds_A": {"Al–O": 1.944, "Ga–O": 1.994, "Ga–O in tetrahedra": 1.844}, "electronic_permittivity_r2scan": 3.66, "share_of_exact_exchange": 0.273, "orbitals_of_the_edges_r2scan": {"valence": {"O 2p": 0.985, "Ga 4p": 0.006, "Ga 3d": 0.006}, "conduction": {"O 2s": 0.314, "O 2p": 0.026, "Al 3s": 0.04, "Ga 4s": 0.607, "Ga 4p": 0.013}}, "gap_eV": {"r²SCAN": 3.199, "HSE06": 4.338, "dielectric-dependent hybrid": 5.296, "that hybrid with spin–orbit coupling": 5.297}, "structure_before_relaxing_A": {"symbols": ["O", "O", "O", "O", "O", "O", "O", "O", "O", "O", "O", "O", "Al", "Ga", "Ga", "Ga", "Ga", "Ga", "Ga", "Ga"], "cell": [[12.198, 0.0, 0.0], [0.0, 3.023, 0.0], [-1.383838, 0.0, 5.617047]], "positions": [[1.860448, 0.0, 0.617875], [7.959448, 1.5115, 0.617875], [5.694562, 0.0, 1.443581], [11.793562, 1.5115, 1.443581], [9.483009, 0.0, 2.45465], [3.384009, 1.5115, 2.45465], [1.331153, 0.0, 3.162398], [7.430153, 1.5115, 3.162398], [5.1196, 0.0, 4.173466], [-0.9794, 1.5115, 4.173466], [8.953714, 0.0, 4.999172], [2.854714, 1.5115, 4.999172], [7.616155, 0.0, 1.763753], [1.517155, 1.5115, 1.763753], [3.198007, 0.0, 3.853294], [9.297007, 1.5115, 3.853294], [10.816493, 0.0, 1.151495], [4.717493, 1.5115, 1.151495], [-0.002331, 0.0, 4.465552], [6.096669, 1.5115, 4.465552]]}, "structure_after_relaxing_A": {"symbols": ["O", "O", "O", "O", "O", "O", "O", "O", "O", "O", "O", "O", "Al", "Ga", "Ga", "Ga", "Ga", "Ga", "Ga", "Ga"], "cell": [[12.198, 0.0, 0.0], [0.0, 3.023, 0.0], [-1.392654, 0.0, 5.615972]], "positions": [[1.8468, -0.0, 0.60522], [7.918745, 1.5115, 0.66678], [5.764301, 0.0, 1.457642], [11.782381, 1.5115, 1.432715], [9.418602, -0.0, 2.414952], [3.397301, 1.5115, 2.453494], [1.335237, 0.0, 3.164698], [7.413583, 1.5115, 3.123184], [5.131485, 0.0, 4.188862], [-1.013173, 1.5115, 4.158635], [8.913346, -0.0, 4.986986], [2.871451, 1.5115, 5.023259], [7.596848, -0.0, 1.773062], [1.50402, 1.5115, 1.763857], [3.229262, 0.0, 3.862202], [9.281853, 1.5115, 3.82525], [10.782343, -0.0, 1.141464], [4.758623, 1.5115, 1.17413], [-0.010473, -0.0, 4.452689], [6.130927, 1.5115, 4.490641]]}}], "superlattice": {"thicknesses_A": {"β-Al₀.₂₅Ga₁.₇₅O₃": 14.0, "β-Al₀.₇₅In₀.₅Ga₀.₇₅O₃": 14.5}, "atoms_held": [1, 4, 7, 10, 13, 16, 19, 21, 23, 25, 26, 28, 31, 34, 37, 39, 41, 44, 46, 48, 51, 53, 54, 56, 58, 60, 63, 66, 69, 72, 75, 78, 80, 82, 85, 88, 91, 93, 95, 98], "structure_before_relaxing_A": {"symbols": ["O", "O", "O", "O", "O", "O", "O", "O", "O", "O", "O", "O", "O", "O", "O", "O", "O", "O", "O", "O", "O", "O", "O", "O", "O", "O", "O", "O", "O", "O", "Al", "Al", "Al", "Ga", "Ga", "Ga", "Ga", "Ga", "Ga", "Ga", "Ga", "Ga", "Ga", "Ga", "Ga", "Ga", "Ga", "Ga", "Ga", "Ga", "O", "O", "O", "O", "O", "O", "O", "O", "O", "O", "O", "O", "O", "O", "O", "O", "O", "O", "O", "O", "O", "O", "O", "O", "O", "O", "O", "O", "O", "O", "In", "In", "Al", "Al", "In", "In", "In", "Al", "Al", "Al", "Al", "Al", "Ga", "Ga", "Ga", "Ga", "Ga", "Ga", "Ga", "Ga"], "cell": [[12.198, 0.0, 0.0], [0.0, 3.023, 0.0], [5.461065, 0.0, 28.533712]], "positions": [[1.8468, 0.0, 0.60522], [12.652146, 0.0, 6.221192], [11.259492, 0.0, 11.837164], [7.918745, 1.5115, 0.66678], [6.526091, 1.5115, 6.282752], [5.133437, 1.5115, 11.898724], [5.764301, 0.0, 1.457642], [4.371647, 0.0, 7.073614], [2.978993, 0.0, 12.689586], [11.782381, 1.5115, 1.432715], [10.389727, 1.5115, 7.048687], [8.997073, 1.5115, 12.664659], [9.418602, 0.0, 2.414952], [8.025948, 0.0, 8.030924], [6.633294, 0.0, 13.646896], [3.397301, 1.5115, 2.453494], [2.004647, 1.5115, 8.069466], [12.809993, 1.5115, 13.685438], [1.335237, 0.0, 3.164698], [12.140583, 0.0, 8.78067], [7.413583, 1.5115, 3.123184], [6.020929, 1.5115, 8.739156], [5.131485, 0.0, 4.188862], [3.738831, 0.0, 9.804834], [11.184827, 1.5115, 4.158635], [9.792173, 1.5115, 9.774607], [8.913346, 0.0, 4.986986], [7.520692, 0.0, 10.602958], [2.871451, 1.5115, 5.023259], [13.676797, 1.5115, 10.639231], [7.596848, 0.0, 1.773062], [6.204194, 0.0, 7.389034], [4.81154, 0.0, 13.005006], [1.50402, 1.5115, 1.763857], [12.309366, 1.5115, 7.379829], [10.916712, 1.5115, 12.995801], [3.229262, 0.0, 3.862202], [1.836608, 0.0, 9.478174], [9.281853, 1.5115, 3.82525], [7.889199, 1.5115, 9.441222], [10.782343, 0.0, 1.141464], [9.389689, 0.0, 6.757436], [7.997035, 0.0, 12.373408], [4.758623, 1.5115, 1.17413], [3.365969, 1.5115, 6.790102], [14.171315, 1.5115, 12.406074], [12.187527, 0.0, 4.452689], [10.794873, 0.0, 10.068661], [6.130927, 1.5115, 4.490641], [4.738273, 1.5115, 10.106613], [9.771364, 0.0, 17.579529], [8.469244, 0.0, 23.377042], [4.011257, 1.5115, 17.529366], [14.907137, 1.5115, 23.326879], [13.66437, 0.0, 18.387322], [12.36225, 0.0, 24.184835], [7.614494, 1.5115, 18.370559], [6.312374, 1.5115, 24.168072], [5.589826, 0.0, 19.575944], [16.485706, 0.0, 25.373457], [11.312781, 1.5115, 19.270866], [10.010661, 1.5115, 25.068379], [10.563292, 0.0, 14.250259], [9.261172, 0.0, 20.047772], [7.959052, 0.0, 25.845285], [4.831745, 1.5115, 14.614265], [15.727625, 1.5115, 20.411778], [14.425505, 1.5115, 26.209291], [14.674046, 0.0, 15.465593], [13.371926, 0.0, 21.263106], [12.069806, 0.0, 27.060619], [8.462674, 1.5115, 15.478498], [7.160554, 1.5115, 21.276011], [5.858434, 1.5115, 27.073524], [6.372648, 0.0, 16.364234], [5.070528, 0.0, 22.161747], [15.966408, 0.0, 27.95926], [12.098579, 1.5115, 16.338921], [10.796459, 1.5115, 22.136434], [9.494339, 1.5115, 27.933947], [15.74665, 0.0, 18.873528], [14.44453, 0.0, 24.671041], [9.42885, 1.5115, 18.682412], [8.12673, 1.5115, 24.479925], [12.601605, 0.0, 14.99817], [11.299485, 0.0, 20.795683], [9.997365, 0.0, 26.593196], [6.670726, 1.5115, 15.225732], [5.368606, 1.5115, 21.023245], [16.264486, 1.5115, 26.820758], [6.723364, 0.0, 18.136936], [5.421244, 0.0, 23.934449], [12.676598, 1.5115, 18.043474], [11.374478, 1.5115, 23.840987], [9.433535, 0.0, 15.761194], [8.131415, 0.0, 21.558707], [6.829295, 0.0, 27.35622], [3.453701, 1.5115, 15.826922], [14.349581, 1.5115, 21.624435], [13.047461, 1.5115, 27.421948]]}, "structure_after_relaxing_A": {"symbols": ["O", "O", "O", "O", "O", "O", "O", "O", "O", "O", "O", "O", "O", "O", "O", "O", "O", "O", "O", "O", "O", "O", "O", "O", "O", "O", "O", "O", "O", "O", "Al", "Al", "Al", "Ga", "Ga", "Ga", "Ga", "Ga", "Ga", "Ga", "Ga", "Ga", "Ga", "Ga", "Ga", "Ga", "Ga", "Ga", "Ga", "Ga", "O", "O", "O", "O", "O", "O", "O", "O", "O", "O", "O", "O", "O", "O", "O", "O", "O", "O", "O", "O", "O", "O", "O", "O", "O", "O", "O", "O", "O", "O", "In", "In", "Al", "Al", "In", "In", "In", "Al", "Al", "Al", "Al", "Al", "Ga", "Ga", "Ga", "Ga", "Ga", "Ga", "Ga", "Ga"], "cell": [[12.198, 0.0, 0.0], [0.0, 3.023, 0.0], [5.461065, 0.0, 28.533712]], "positions": [[1.818086, -0.0, 0.570206], [12.652146, 0.0, 6.221192], [11.229351, -0.0, 11.820708], [7.958639, 1.5115, 0.711806], [6.526091, 1.5115, 6.282752], [5.181737, 1.5115, 11.940196], [5.792159, 0.0, 1.43248], [4.371647, 0.0, 7.073614], [3.061305, 0.0, 12.775436], [11.768984, 1.5115, 1.448639], [10.389727, 1.5115, 7.048687], [8.954934, 1.5115, 12.61553], [9.436191, 0.0, 2.416253], [8.025948, 0.0, 8.030924], [6.696824, 0.0, 13.767596], [3.389953, 1.5115, 2.458076], [2.004647, 1.5115, 8.069466], [12.833658, 1.5115, 13.545517], [1.33209, -0.0, 3.155372], [12.140583, 0.0, 8.78067], [7.41969, 1.5115, 3.133475], [6.020929, 1.5115, 8.739156], [5.132758, -0.0, 4.170047], [3.738831, 0.0, 9.804834], [11.188028, 1.5115, 4.175111], [9.792173, 1.5115, 9.774607], [8.913346, 0.0, 4.986986], [7.497273, -0.0, 10.603367], [2.871451, 1.5115, 5.023259], [13.720663, 1.5115, 10.643565], [7.615102, 0.0, 1.816172], [6.204194, 0.0, 7.389034], [4.919109, 0.0, 13.086063], [1.492471, 1.5115, 1.731122], [12.309366, 1.5115, 7.379829], [10.841566, 1.5115, 12.957867], [3.213709, -0.0, 3.860682], [1.836608, 0.0, 9.478174], [9.302487, 1.5115, 3.827387], [7.889199, 1.5115, 9.441222], [10.787499, -0.0, 1.100038], [9.389689, 0.0, 6.757436], [7.956654, -0.0, 12.392549], [4.762193, 1.5115, 1.209067], [3.365969, 1.5115, 6.790102], [14.276984, 1.5115, 12.379935], [12.187527, 0.0, 4.452689], [10.784452, -0.0, 10.058716], [6.130927, 1.5115, 4.490641], [4.756084, 1.5115, 10.132321], [9.74438, -0.0, 17.569395], [8.469244, 0.0, 23.377042], [4.071838, 1.5115, 17.535146], [14.907137, 1.5115, 23.326879], [13.66437, 0.0, 18.387322], [12.356767, -0.0, 24.150111], [7.614494, 1.5115, 18.370559], [6.31775, 1.5115, 24.19023], [5.589826, 0.0, 19.575944], [16.475457, -0.0, 25.34812], [11.312781, 1.5115, 19.270866], [10.022484, 1.5115, 25.094906], [10.635597, 0.0, 14.34185], [9.261172, 0.0, 20.047772], [7.981954, 0.0, 25.861213], [4.794934, 1.5115, 14.450534], [15.727625, 1.5115, 20.411778], [14.404379, 1.5115, 26.187315], [14.728251, 0.0, 15.580542], [13.371926, 0.0, 21.263106], [12.126256, 0.0, 27.023242], [8.40657, 1.5115, 15.416931], [7.160554, 1.5115, 21.276011], [5.824924, 1.5115, 27.086096], [6.319271, -0.0, 16.34482], [5.070528, 0.0, 22.161747], [15.884334, -0.0, 27.836427], [12.097019, 1.5115, 16.363254], [10.796459, 1.5115, 22.136434], [9.620536, 1.5115, 28.021829], [15.74665, 0.0, 18.873528], [14.403395, -0.0, 24.660676], [9.42885, 1.5115, 18.682412], [8.151845, 1.5115, 24.486109], [12.69158, 0.0, 15.063101], [11.299485, 0.0, 20.795683], [10.029325, 0.0, 26.653798], [6.583961, 1.5115, 15.193746], [5.368606, 1.5115, 21.023245], [16.24418, 1.5115, 26.718962], [6.706346, -0.0, 18.130116], [5.421244, 0.0, 23.934449], [12.685817, 1.5115, 18.053901], [11.374478, 1.5115, 23.840987], [9.393631, -0.0, 15.760571], [8.131415, 0.0, 21.558707], [6.816493, -0.0, 27.318103], [3.539928, 1.5115, 15.804311], [14.349581, 1.5115, 21.624435], [13.066243, 1.5115, 27.474357]]}}, "run_times": ["r²SCAN relaxation of a strained layer in the DFT code, 2 runs (20 atoms): 27 to 31 s each on 16 vCPUs (AMD EPYC).", "r²SCAN bands and permittivity of a strained layer in the DFT code, 2 runs (20 atoms): 87 to 92 s each on 16 vCPUs (AMD EPYC).", "r²SCAN, HSE06, dielectric-dependent hybrid and spin–orbit levels of a strained layer in the DFT code, 2 runs (20 atoms): 66 to 97 s each on 16 vCPUs (AMD EPYC).", "r²SCAN relaxation of the superlattice (100 atoms): 83 s on 16 vCPUs (AMD EPYC)."]}